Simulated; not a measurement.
{"formula": "As2Te2Se", "space_group": "R-3m", "property": "point defect", "of": {"defect": "Te vacancy"}, "method": {"name": "DD-RSH-CAM supercell at one k-point, with the atoms held where r²SCAN+rVV10 left them after a search in PBEsol, and corrected for its size", "program": "VASP 6.6.1, with our DFT code for the band gap and the permittivities, and pydefect 0.10.1 for the correction", "known_error": "Seven anion vacancies' levels were 0.2 eV from measured ones on average."}, "notes": ["Charges from +2 to 0 were calculated, in a supercell of 50 atoms whose images lie 10.5 Å apart. There, at one mean-value k-point, away from Γ, VASP relaxed seven defect structures with PBEsol, and then, with r²SCAN+rVV10, the best at each charge that the defect held. A relaxation stops, often at its first step in the second functional, once it is predicted to gain under 4 meV more in the first or 8 meV in the second, and that gain is counted. One that runs out of steps may have up to 50 meV left. The size correction (after Kumagai and Oba) uses a static permittivity of 23 to over 200 by axis.", "The remaining notes are on the crystal's structure and ground state.", "Without spin–orbit coupling, a narrow gap in r²SCAN+rVV10 of a compound of Sb, Te, Hg or Tl can be too wide as well as too narrow.", "With spin–orbit coupling a gap in r²SCAN+rVV10 is usually too narrow, so it needn't be nearer the real one than the gap without."], "caution": "Some of these results are doubtful; see the notes after them.", "structure": {"cell": {"a": 3.954, "c": 29.543}, "sites": [["As", "6c", 0, 0, 0.3898], ["Te", "6c", 0, 0, 0.2221], ["Se", "3a", 0, 0, 0]], "relaxed_in": "r²SCAN+rVV10", "starting_structure": "a calculated one, made by putting other elements into a structure from the Materials Project or the Crystallography Open Database and relaxing it with the learned potential PET-OMat"}, "values": {"host_band_gap_eV": 0.65, "stable_charges": [2, 0], "further_charges_may_be_stable": true, "transition_levels": [{"charges": "+2/0", "above_valence_band_eV": 0.58, "below_conduction_band_eV": 0.07}]}, "ground_state": {"method": "r²SCAN+rVV10", "program": "our DFT code", "energy_above_hull_meV_per_atom": 2, "magnetic_order": "none"}, "notes_on_the_results": {"notes": ["VASP then ran DD-RSH-CAM on two of the defect's structures and on the perfect cell, with the atoms held. Those are the states that were stable in r²SCAN or might become so, and the hybrid hasn't tested any other charge. The valence-band top is the perfect cell's highest level, moved by r²SCAN's step from its k-point to the true top, and the gap of 0.6 eV is DD-RSH-CAM's by our DFT code. These values leave out spin–orbit coupling, which narrows the ground state's gap by 0.18 eV. DD-RSH-CAM's share of exact exchange falls from 100% at short range to 3% at long range, which is the inverse of the crystal's electronic permittivity, and is half way between at 0.4 Å.", "As the Fermi level rises through the gap, the defect's charge goes from +2 to 0. (+2/0) lies 0.58 eV above the valence-band top and 0.07 eV below the conduction-band bottom. It takes more than one electron at once, but there the charge +1 lies 0.07 eV higher by a hydrogen-like estimate, so near that a negative U isn't shown. No negative state was found to be stable in the gap.", "Counting from the valence-band top, the study from r²SCAN+rVV10's energies, in HSE06's gap of 0.8 eV, has (+2/0) at 0.55 eV. That puts (+2/0) 0.27 eV below HSE06's conduction-band bottom.", "At a charge of +2, its 3 nearest As (at first 2.80 Å away) move about 0.25 Å outwards. At a charge of 0, its 3 nearest As (at first 2.80 Å away) move by up to 0.2 Å outwards and 0.4 Å inwards.", "No run was made at a negative charge, since the search stops where PBEsol shows no level of the defect's own for more electrons, so such a state isn't ruled out."]}, "run_times": {"this_property": ["Our DFT code, r²SCAN DFPT permittivity and Born charges with their ground state (5 atoms, 392 k-points, further k-points of its own for the field's response): 49 s on 16 vCPUs (AMD EPYC).", "Our DFT code, RPA@r²SCAN dielectric matrix at one q-point with its ground state (5 atoms, 4 k-points, 1,197 empty bands, 150 eV screening cutoff): 11 s on 16 vCPUs (AMD EPYC).", "Our DFT code, DD-RSH-CAM single point (5 atoms, 121 k-points): 28 s on 16 vCPUs (AMD EPYC).", "Our DFT code, DD-RSH-CAM's screened stand-in single point with band energies (5 atoms, 121 k-points, bands at 9 k-points): 96 s on 16 vCPUs (AMD EPYC).", "Our DFT code, r²SCAN single point, 2 runs (5 atoms): 5 s (100 k-points) and 9 s (392 k-points) on 4 vCPUs.", "Our DFT code, r²SCAN single point with band energies, 4 runs (5 atoms): from 6 s (169 k-points, bands at 4 k-points) to 12 s (200 k-points, bands at 105 k-points) on 4 vCPUs (AMD EPYC), summing to 36 s.", "Our DFT code, HSE06 single point with band energies (5 atoms, 121 k-points, bands at 9 k-points): 1.9 min on 16 vCPUs (AMD EPYC).", "Our DFT code, r²SCAN DFPT Γ-point phonons, permittivity and Born charges with their ground state (5 atoms, 392 k-points, further k-points of its own for the field's response): 83 s on 16 vCPUs (AMD EPYC).", "Our DFT code, r²SCAN DFPT Γ-point phonons with their ground state (5 atoms, 1,250 k-points): 58 s on 16 vCPUs (AMD EPYC).", "pydefect, finite-size charge corrections, 6 runs: 3 to 4 s each on 4 vCPUs, summing to 19 s.", "Its runs, timed or not, include those on the perfect crystal, and the semilocal search for the defect's structures."]}}